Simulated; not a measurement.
{"formula": "La2Ir3GaAl4", "space_group": "P-4m2", "property": "orbital make-up of the electronic states", "method": {"name": "r²SCAN, with Löwdin's projections of the states", "program": "our DFT code", "known_error": "In our tests on 61 crystals, our DFT code and VASP agreed within 0.05 eV on a centre and 1 point on a share nine times in ten, but another choice of orbitals often changes a share by 10 to 60% of itself, and typically moves a centre by 0.1 eV, or by 0.3 for an early metal's d and 0.7 for a metal's p."}, "notes": ["Our DFT code projects the states on free atoms' orbitals, made orthogonal by Löwdin's method, and our own script averages over energy, so counts and shares are approximate.", "A shell's centre is the mean energy of the middle 80% of its filled states, over all its element's atoms, and its marks are the means around their 10% and 90% points. Its count includes its share of the bonds, so a formally empty shell has one too.", "Energies are from the Fermi level, and states are counted down to −12 eV, or −17 for La 5d, Ga 4s, Ga 4p and Al 3p. A shell may have gaps between its marks, so its centre is a mean and needn't be a level. Weight in a distant band can pull a mark far out, and the centre too.", "Densities of states are of both spins, and are converged to about 5%, except beside narrow peaks and in dips. Those at the Fermi level are averaged over about 0.1 eV, so beside a steep edge they take in its tail.", "The rest of the states lies in shells that aren't named, such as most elements' outer s, or in no orbital, as between the atoms. Most metals' empty p shells aren't projected on, so their neighbours' counts and shares take in part of that weight.", "The d shell of La is wide enough to take in part of the neighbours' states, so its weight in the filled states and at the Fermi level can be too high.", "The f shell of La is empty in the free atom, so its count is mixed in from other states, and its weight in the filled states and at the Fermi level depends much on the projection.", "These states are calculated without spin–orbit coupling, which would split Ir 5d."], "structure": {"cell": {"a": 4.223, "c": 10.754}, "sites": [["La", "2g", 0, 0.5, 0.2509], ["Ir", "1a", 0, 0, 0], ["Ir", "2g", 0, 0.5, 0.6306], ["Ga", "1b", 0.5, 0.5, 0], ["Al", "1c", 0.5, 0.5, 0.5], ["Al", "1d", 0, 0, 0.5], ["Al", "2g", 0, 0.5, 0.8684]], "relaxed_in": "r²SCAN", "starting_structure": "a calculated one from the Alexandria database"}, "values": {"filled_shells": {"La 5d": {"electrons_per_atom": 2.1, "centre_eV": -2.74, "lower_mark_eV": -6.3, "upper_mark_eV": -0.3}, "La 4f": {"electrons_per_atom": 0.2, "centre_eV": -1.9, "lower_mark_eV": -4.3, "upper_mark_eV": -0.2}, "Ir 5d": {"electrons_per_atom": 8.2, "centre_eV": -2.72, "lower_mark_eV": -4.4, "upper_mark_eV": -1.3}, "Ga 4s": {"electrons_per_atom": 1.0, "centre_eV": -7.31, "lower_mark_eV": -9.3, "upper_mark_eV": -2.7}, "Ga 4p": {"electrons_per_atom": 2.4, "centre_eV": -3.46, "lower_mark_eV": -7.0, "upper_mark_eV": -0.7}, "Al 3p": {"electrons_per_atom": 2.0, "centre_eV": -3.51, "lower_mark_eV": -7.8, "upper_mark_eV": -0.5}}, "states_at_the_fermi_level_per_eV_per_atom": 0.68, "mean_states_per_eV_per_atom_in_ranges_from_the_fermi_level": {"−1.5 to 0 eV": 0.51, "−0.3 to 0 eV": 0.62, "0 to 0.3 eV": 0.72, "0 to 1.5 eV": 0.51}, "shares_at_the_fermi_level_percent": {"Al 3p": 30, "Ir 5d": 26, "La 5d": 25, "Ga 4p": 4, "La 4f": 3, "Ga 4s": 1, "the rest": 11}, "states_at_the_fermi_level_per_eV_per_atom_of_its_element": {"La 5d": 0.83, "La 4f": 0.1, "Ir 5d": 0.59, "Ga 4s": 0.061, "Ga 4p": 0.27, "Al 3p": 0.51}}, "ground_state": {"method": "r²SCAN", "program": "our DFT code", "energy_above_hull_meV_per_atom": 105, "magnetic_order": "none"}, "notes_on_the_results": {"notes": ["Within 1.5 eV of the Fermi level the density of states, per eV and atom and averaged over about 0.1 eV, is highest (0.74) at +0.15 eV. It stays above half of that from −0.97 to +1.18 eV. Within 1.5 eV of the Fermi level it is lowest (0.32) at +1.30 eV."]}, "run_times": {"this_property": ["Our DFT code, r²SCAN single point with density of states (10 atoms, 324 k-points, 1,536-point k-mesh for the density of states): 26 s on 16 vCPUs (AMD EPYC)."]}}